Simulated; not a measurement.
{"formula": "SrLaTi2O6", "space_group": "I-42m", "property": "optical response and colour of a metal", "method": {"name": "r²SCAN+U (U = 1.4 eV on Ti)", "program": "dft", "known_error": "In our tests on 21 metals, its reflectance near 633 nm missed the measured one by 4 percentage points in the median, but by 19 to 28 in copper, TiN and AuAl₂, and in an earlier test by 38 in VN."}, "notes": ["The spectrum is that of independent particles, without local fields or spin–orbit coupling. The free electrons' damping isn't calculated, but taken as 0.1 eV. The transitions between bands are smeared by 0.1 eV, and their lifetimes, which would smooth peaks and dips, are left out.", "A reflectance is a flat surface's at normal incidence, and the colour is that of its mirror reflection in daylight. They and ε are means over polarisations. The film is free-standing and has that mean ε, and the sunlight is AM1.5G. The sphere is far smaller than the wavelength, and a value for a range is a mean over photon energy.", "These are the figures of the magnetic order that is given, and can change much with that order. The plasma energy and colour can be far off if the moments are false. r²SCAN+U misplaces the f levels of La, so the transitions from or to them are unreliable.", "The lowest plasmon is taken as the first energy at which ε₁ rises through zero with an ε₂ under 2, or under 5 if that zero is sharp. The strongest peak of energy loss can lie far higher.", "The remaining notes are on the crystal's structure and ground state.", "r²SCAN+U can choose the wrong magnetic order, or give one to a crystal that really has none.", "A U can give moments to a compound with one d electron that really has none, as it does the metal SrVO₃, and VO₂, whose ions really pair."], "caution": "The crystal's structure or ground state is in some doubt; see the notes after the results.", "structure": {"cell": {"a": 5.526, "c": 7.934}, "sites": [["Sr", "2a", 0, 0, 0], ["La", "2b", 0, 0, 0.5], ["Ti", "4d", 0, 0.5, 0.25], ["O", "4c", 0, 0.5, 0], ["O", "8i", 0.207, 0.207, 0.2554]], "relaxed_in": "r²SCAN+U (U = 1.4 eV on Ti)", "starting_structure": "a calculated one, made by putting other elements into a structure from the Materials Project or the Crystallography Open Database and relaxing it with the learned potential PET-OMat"}, "values": {"unscreened_plasma_energy_of_free_electrons_eV": 2.66, "least_unscreened_plasma_energy_over_polarisations_eV": 2.58, "polarisation_of_plasmon_and_onset": "none, as they are those of the mean ε", "lowest_plasmon_eV": 1.22, "interband_onset_eV": null, "width_of_clear_window_above_plasmon_eV": 2.98, "reflectance_percent": {"450 nm": 12, "550 nm": 10, "633 nm": 8, "650 nm": 8}, "permittivity_at_633_nm": {"ε1": 3.0, "ε2": 0.69}, "interband_ε2": {"0.5 eV": 1.2, "0.75 eV": 0.67, "1 eV": 0.62, "1.25 eV": 0.46, "1.5 eV": 0.37, "2 eV": 0.55, "3 eV": 0.14, "5 eV": 4.9}, "colour_CIELAB": {"L*": 37, "a*": -2, "b*": -7, "C*": 8}, "sunlight_absorbed_by_an_opaque_piece_percent": 77, "daylight_through_a_10_nm_film_percent": 93, "width_of_hyperbolic_range_eV": 0.0, "absorption_of_a_small_sphere_in_water_um2_per_um3": {"400 to 700 nm": 2.0, "700 to 1350 nm": 14}, "mean_interband_ε2_from_800_to_2500_nm": 0.59}, "ground_state": {"method": "r²SCAN+U", "program": "dft", "energy_above_hull_meV_per_atom": 11, "magnetic_order": "ferromagnetic"}, "notes_on_the_results": {"notes": ["The free electrons' plasma energy is 2.66 eV (2.6 across c and 2.8 along c). With the transitions between bands, the lowest plasmon lies at 1.22 eV, where the mean ε₁ rises through zero and ε₂, with the free electrons' part, is 0.86. By axis, the lowest plasmons are: 1.19 eV across c and 1.29 eV along c.", "Up to 8 eV, the mean ε₂ of the transitions between bands has local peaks of 0.69 at 1.8 eV and 5.7 at 5.5 eV. It is already over 1 at 0.3 eV, the lowest energy that is looked at, so no onset is given. But it falls under 1 higher up. Counting only energies below 5 eV, it stays there longest from 0.55 eV, and that stretch ends at 4.20 eV. It stays under 1 from the plasmon up to 4.20 eV, which is a clear window of 2.98 eV.", "Between 0.5 and 5 eV, a small sphere of it in water absorbs with its most prominent peak at 0.93 eV, where its cross-section for each volume is 56 μm² per μm³ and ε is −3.0 + 1.5i for the polarisation that absorbs most. The sphere's plasmon needs ε₁ near −3.5 and a small ε₂.", "From 1.19 eV to 1.28 eV, ε₁ is negative for one polarisation and positive for another. But to count as hyperbolic it has to be larger in size than ε₂ in both, and no such range is 0.05 eV wide. Within that stretch it comes nearest at 1.23 eV, where ε is 0.33 + 0.79i across c and −0.48 + 0.96i along c.", "The remaining notes are on the crystal's structure and ground state.", "Another structure of this formula, one built by analogy with a form of SrPrMn₂O₆, in space group Pc, lies 7 meV per atom below the crystal.", "The Ti ions lie on a symmetry axis and, by a rough count from the net moment, may have their d level partly filled, and no run started from a Jahn–Teller distortion that alternates from ion to ion. So r²SCAN+U could have missed a gap that needs such a distortion, or an order of the orbitals or charges.", "The crystal comes out as a metal with its U, which suits insulators: a U favours moments, and an order of charges or orbitals that would open a gap can be missed."]}, "run_times": {"this_property": ["r²SCAN+U single point with independent-particle optics (10 atoms, 1,024 k-points, 67 empty bands, spin-polarised): 9.6 min on 16 vCPUs (AMD EPYC)."]}}